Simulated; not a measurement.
{"formula": "FeRh3Ir12", "space_group": "P4/mmm", "property": "Mössbauer parameters", "of": {"nucleus": "193Ir"}, "method": {"name": "r²SCAN", "program": "dft", "known_error": "These runs use the DFT code's usual PAW data, as the ground state did."}, "notes": ["The hyperfine field rests on the calculated magnetic order, leaves out its orbital and dipolar parts, which can be as large, and isn't given as a value. It has hardly been tested at this nucleus, and may be several times off.", "Spin–orbit coupling is left out, which can move the gradients at and beside Ir. In our tests it moved some heavy elements' by next to nothing, and Bi's in Bi₂Se₃ by over half.", "The gradients are those of the magnetic state, whose order, uneven filling of the orbitals or slight distortion can give a site a gradient or an asymmetry that the structure's symmetry forbids.", "A range runs over a site's atoms, which the magnetic state makes differ.", "The line was fitted to shifts from −2.26 to +0.26 mm/s, so one outside that range may be further off.", "The remaining notes are on the crystal's structure and ground state.", "r²SCAN puts the magnetic metals Cr, Fe and Co too low in energy beside many of their compounds, so one that has been made can seem unstable, most of all where that element is among its competing phases.", "r²SCAN can give a metal moments that are too large, or that the real one lacks, and can choose the wrong order."], "caution": "Some of these results are doubtful; see the notes after them.", "values": {"sites": {"Ir1": {"isomer_shift_mm_per_s": 0.31, "quadrupole_splitting_mm_per_s": -0.8, "Vzz_1e21_V_per_m2": -5.16, "asymmetry": 0.02, "Vzz_axis": "along c", "contact_hyperfine_field_T": null}, "Ir2": {"isomer_shift_mm_per_s": 0.25, "quadrupole_splitting_mm_per_s": -0.3, "Vzz_1e21_V_per_m2": -1.89, "asymmetry": 0.46, "Vzz_axis": "along c", "contact_hyperfine_field_T": null}, "Ir3": {"isomer_shift_mm_per_s": 0.26, "quadrupole_splitting_mm_per_s": -0.22, "Vzz_1e21_V_per_m2": -1.39, "asymmetry": 0.51, "Vzz_axis": "along c", "contact_hyperfine_field_T": null}, "Ir4": {"isomer_shift_mm_per_s": {"from": 0.28, "to": 0.3}, "quadrupole_splitting_mm_per_s": -0.57, "Vzz_1e21_V_per_m2": -3.66, "asymmetry": {"from": 0.15, "to": 0.18}, "Vzz_axis": "at right angles to c", "contact_hyperfine_field_T": null}, "Ir5": {"isomer_shift_mm_per_s": 0.28, "quadrupole_splitting_mm_per_s": {"from": -0.34, "to": -0.31}, "Vzz_1e21_V_per_m2": {"from": -2.19, "to": -1.99}, "asymmetry": {"from": 0.04, "to": 0.2}, "Vzz_axis": "at right angles to c", "contact_hyperfine_field_T": null}}, "mean_isomer_shift_mm_per_s": 0.28}, "structure": {"cell": {"a": 3.826, "c": 15.303}, "sites": [["Fe", "1a", 0, 0, 0], ["Rh", "1b", 0, 0, 0.5], ["Rh", "2g", 0, 0, 0.2501], ["Ir", "1c", 0.5, 0.5, 0], ["Ir", "1d", 0.5, 0.5, 0.5], ["Ir", "2h", 0.5, 0.5, 0.2491], ["Ir", "4i", 0, 0.5, 0.1238], ["Ir", "4i", 0, 0.5, 0.3743]], "relaxed_in": "r²SCAN", "starting_structure": "a calculated one from the Alexandria database"}, "ground_state": {"method": "r²SCAN", "program": "dft", "energy_above_hull_meV_per_atom": 20, "magnetic_order": "antiferromagnetic"}, "notes_on_the_results": {"notes": ["The parameters are for atoms at rest. Velocities are for the γ ray of 73 keV. The splitting has the sign of eQVzz, for the ground level's tabulated quadrupole moment Q of +751 mb (Stone, IAEA, INDC(NDS)-0833, 2021). A site's number counts its element's sites in the structure's order.", "At Ir1 the calculation gives a contact hyperfine field of zero.", "At Ir2, a coarser mesh of k-points changes the quadrupole splitting by 0.05 mm/s.", "At Ir2 the calculation gives a contact hyperfine field of zero.", "At Ir3, a coarser mesh of k-points changes the quadrupole splitting by 0.04 mm/s.", "At Ir3 the calculation gives a contact hyperfine field of zero.", "At Ir4, a coarser mesh of k-points changes the quadrupole splitting by 0.04 mm/s.", "At Ir4 the calculation gives a contact hyperfine field of size 0.0 to 15.9 T.", "At Ir5, a coarser mesh of k-points changes the quadrupole splitting by 0.04 mm/s.", "At Ir5 the calculation gives a contact hyperfine field of size 0.0 to 1.2 T.", "By Löwdin's projections in the DFT code, Ir1's d orbitals hold 7.93 electrons, and dxy + dx²−y² − (dxz + dyz)/2 − dz² is +0.10, with z along the axis of Vzz; Ir4's d orbitals hold 7.90 electrons, and dxy + dx²−y² − (dxz + dyz)/2 − dz² is +0.07, with z along the axis of Vzz; Ir5's d orbitals hold 7.85 electrons, and dxy + dx²−y² − (dxz + dyz)/2 − dz² is +0.02, with z along the axis of Vzz. These counts move charge from anions to cations, so they compare only between sites with like neighbours, and to about 0.03 electron. A positive imbalance makes Vzz more positive, but uneven p orbitals, which aren't counted, often outweigh it.", "The isomer shift is against Ir metal, from the density at the nucleus by a straight line that is fitted to the measured shifts of 7 sites. So few sites make the known error itself unsure, and five of them are complex ions, which we calculated in salts of our own choice."]}, "run_times": {"this_property": ["r²SCAN single point with electric field gradients (32 atoms, 252 k-points, spin-polarised): 3.1 min on 16 vCPUs (Intel Xeon).", "r²SCAN single point with electric field gradients on a coarser k-mesh as a check, 3 runs (32 atoms, 112 k-points, spin-polarised): 81 s to 2.7 min each on 16 vCPUs (Intel Xeon), summing to 5.4 min.", "r²SCAN search for the lowest filling of the orbitals with electric field gradients on a coarser k-mesh as a check (32 atoms, 112 k-points, spin-polarised): 7.8 min on 16 vCPUs (Intel Xeon).", "r²SCAN single point (32 atoms, 360 k-points, spin-polarised): 5.2 min on 16 vCPUs (Intel Xeon).", "Together these used 5.7 vCPU-hours."]}}